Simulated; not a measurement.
{"formula": "SrLa4Si3O13", "space_group": "P6_3", "property": "dielectric response", "method": {"name": "r²SCAN perturbation theory, at 0 K", "program": "dft", "known_error": "In our tests against measurements, in r²SCAN, electronic permittivities of main-group and closed-shell compounds were typically 4% too high (65 crystals), and static ones under 20 were 4% off (85, mostly measured at room temperature)."}, "notes": ["The indices and the reflectance, at normal incidence, hold well below the gap and above the vibrations, and the polarisability is by Clausius and Mossotti's relation. A single permittivity is a mean over directions, and the single index and the reflectance follow from the mean electronic permittivity. The principal indices are listed lowest first, and the birefringence is their spread.", "Tensors have x along a and y in the plane of a and b, and a Born tensor is that of the atom at its site's listed position, with a row for each direction of the field. An element's sites are numbered in the structure's order.", "The listed frequencies are harmonic, at Γ and transverse, with each degenerate set given once. Stability away from Γ wasn't calculated.", "The static permittivity is for a cell that keeps its shape, so it leaves out any part from a piezoelectric strain.", "The remaining notes are on the crystal's structure and ground state.", "The gap in r²SCAN is typically 20 to 30% too narrow, by our tests."], "values": {"static_permittivity": 15.4, "electronic_permittivity": 3.51, "ionic_permittivity": 11.9, "refractive_index": 1.87, "principal_refractive_indices": [1.859, 1.879, 1.879], "birefringence": 0.02, "reflectance_below_the_gap": 0.092, "electronic_polarisability_Å3_per_formula_unit": 32.1, "static_permittivity_tensor": [[15.9, 0, 0], [0, 15.9, 0], [0, 0, 14.3]], "electronic_permittivity_tensor": [[3.53, 0, 0], [0, 3.53, 0], [0, 0, 3.46]], "born_charges_e": [{"site": "Sr", "mean": 2.52, "tensor": [[2.4, -0.01, 0], [0.01, 2.4, 0], [0, 0, 2.77]]}, {"site": "La1", "mean": 4.12, "tensor": [[4.01, -0.01, 0], [0.01, 4.01, 0], [0, 0, 4.36]]}, {"site": "La2", "mean": 4.09, "tensor": [[4.04, -0.25, 0.01], [-0.23, 4.19, -0.04], [-0.04, -0.02, 4.04]]}, {"site": "Si", "mean": 3.1, "tensor": [[3.16, 0.08, 0.02], [-0.01, 3.28, 0.16], [0.18, 0.27, 2.87]]}, {"site": "O1", "mean": -2.61, "tensor": [[-3.31, 0.08, 0], [-0.08, -3.31, 0], [0, 0, -1.2]]}, {"site": "O2", "mean": -2.11, "tensor": [[-1.87, 0.21, 0.06], [0.25, -1.74, -0.37], [0.03, -0.32, -2.73]]}, {"site": "O3", "mean": -2.15, "tensor": [[-1.82, 0.13, -0.13], [0.16, -1.93, 0.28], [-0.12, 0.2, -2.71]]}, {"site": "O4", "mean": -2.15, "tensor": [[-2.18, 0.24, -0.22], [0.27, -2.62, -0.13], [-0.24, -0.15, -1.65]]}, {"site": "O5", "mean": -2.12, "tensor": [[-2.69, -0.15, 0.32], [-0.15, -1.88, 0.02], [0.35, 0.04, -1.8]]}], "infrared_active_frequencies_cm-1": [60, 81, 95, 100, 109, 116, 150, 154, 159, 173, 175, 187, 210, 214, 220, 228, 239, 240, 248, 270, 276, 368, 390, 393, 441, 446, 481, 500, 511, 516, 526, 536, 848, 849, 863, 870, 917, 919, 952, 954], "permittivity_that_each_adds": [0.06, 1.3, 0.01, 0.88, 0.06, 0.42, 0.0, 0.0, 0.2, 4.58, 0.03, 0.03, 0.05, 0.42, 1.34, 0.3, 0.64, 0.0, 0.0, 0.0, 0.03, 0.08, 0.32, 0.01, 0.01, 0.13, 0.18, 0.03, 0.0, 0.0, 0.21, 0.0, 0.0, 0.0, 0.2, 0.0, 0.32, 0.01, 0.01, 0.0], "other_optical_frequencies_cm-1": [75, 86, 94, 101, 119, 119, 129, 147, 153, 167, 180, 185, 193, 208, 214, 221, 226, 232, 244, 256, 259, 277, 283, 365, 366, 382, 407, 445, 480, 504, 514, 533, 545, 559, 849, 855, 874, 886, 907, 913, 934, 1003], "highest_polar_longitudinal_frequency_cm-1": 995}, "measured": ["Measured on SrLa4(SiO4)3O (P63/m): refractive index 1.792 (single crystal, in the basal plane, Nd-doped laser crystal).", "Measured on SrLa4(SiO4)3O (P63/m): refractive index 1.764 (single crystal, along c, Nd-doped laser crystal)."], "structure": {"cell": {"a": 9.707, "c": 7.247}, "sites": [["Sr", "2b", "1/3", "2/3", -0.0014], ["La", "2b", "1/3", "2/3", 0.4984], ["La", "6c", 0.0127, 0.2449, 0.7509], ["Si", "6c", 0.03, 0.4003, 0.2489], ["O", "2a", 0, 0, 0.2582], ["O", "6c", 0.0886, 0.3383, 0.0719], ["O", "6c", 0.0898, 0.3449, 0.4314], ["O", "6c", 0.1228, 0.5939, 0.2538], ["O", "6c", 0.1618, 0.6784, 0.7435]], "relaxed_in": "r²SCAN", "starting_structure": "a calculated one from the Materials Project"}, "ground_state": {"method": "r²SCAN", "program": "dft", "energy_above_hull_meV_per_atom": 0, "magnetic_order": "none"}, "notes_on_the_results": {"notes": ["Of the 11.9 that the ions add to the mean permittivity, 4.58 comes from the vibration at 173 cm⁻¹ (kinetic energy 53% O, 31% La and 10% Si), 1.34 from that at 220 cm⁻¹ (58% O, 17% Si, 14% La and 10% Sr) and 1.30 from that at 81 cm⁻¹ (61% La, 25% O and 10% Sr). The polar vibrations' mean frequency, weighted by what each adds and taken over inverse squares, is 147 cm⁻¹.", "The lowest optical vibration's kinetic energy is 40% La, 32% O and 24% Sr, and the highest one's 55% O and 45% Si."]}, "run_times": {"this_property": ["r²SCAN DFPT Γ-point phonons, permittivity and Born charges with their ground state (42 atoms, 36 k-points, further k-points of its own for the field's response): 4.0 min on 16 vCPUs (Intel Xeon 6975P-C)."]}}